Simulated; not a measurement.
{"formula": "Na2SO3", "space_group": "P-3", "property": "relaxed structure and ground state", "method": {"name": "PBE0", "program": "dft", "in_general": "The crystal is relaxed with density functional theory in a plane-wave PAW code, using PBE0, a hybrid functional with a quarter of exact exchange, with spin. DFT starts from a learned potential's guess (PET-MAD or PET-OMat) where that lies near the starting structure, and from the starting structure too where the guess goes far. A few collinear magnetic orders are tried wherever a moment survives, and the relaxation keeps the starting symmetry unless such an order lowers it. All this is at 0 K, for perfectly ordered crystals, without zero-point energy, spin–orbit coupling, a Hubbard U or long-range dispersion forces. Here r²SCAN relaxes each crystal first and searches its magnetic orders. PBE0 then relaxes it again on a coarser k-mesh, and its energy is corrected to the usual mesh by the change that r²SCAN shows between the two. In HSE06, where we tested it, that leaves an error of about 2 meV per atom in an insulator, and up to 20 in a metal. Where both functionals give a crystal no moments and a gap of over 0.15 eV, and r²SCAN shows that the coarser mesh displaces its structure, that is corrected in the same way."}, "structure": {"cell": {"a": 5.47, "c": 6.141}, "sites": [["Na", "1a", 0, 0, 0], ["Na", "1b", 0, 0, 0.5], ["Na", "2d", "1/3", "2/3", 0.1653], ["S", "2d", "1/3", "2/3", 0.6667], ["O", "6g", 0.1218, 0.3835, 0.7665]], "relaxed_in": "PBE0", "starting_structure": "a calculated one from the Materials Project", "before_relaxation": {"space_group": "P-3", "cell": {"a": 5.523, "c": 6.199}, "sites": [["Na", "1a", 0, 0, 0], ["Na", "1b", 0, 0, 0.5], ["Na", "2d", "1/3", "2/3", 0.1659], ["S", "2d", "1/3", "2/3", 0.6649], ["O", "6g", 0.1208, 0.3823, 0.7652]]}}, "values": {"volume_Å3_per_atom": 13.26, "density_g_per_cm3": 2.63, "formation_energy_eV_per_atom": -1.72, "band_gap_eV": 7.22, "least_direct_gap_eV": 7.49, "magnetic_order": "none"}, "notes_on_the_results": {"notes": ["Relaxed Na₂SO₃: space group P-3, 12 atoms in the primitive cell, 13.26 Å³ per atom, 2.63 g/cm³", "Neighbours: Na1 has 6 O at 2.35 Å [NaO₆ octahedron, angles 87 to 93°]. Na2 has 6 O at 2.47 Å [NaO₆ octahedron, angles 81 to 99°]. Na3 has 6 O (3 at 2.40 and 3 at 2.82 Å) and 2 S at 3.06 and 3.08 Å [3 more O at 3.16 Å]. S has 3 O at 1.52 Å and 2 Na at 3.06 and 3.08 Å. O has 1 S at 1.52 Å and 4 Na (3 at 2.35 to 2.47 and 1 at 2.82 Å). The shortest Na–Na distance is 3.07 Å.", "Formation energy: −1.720 eV per atom, from bcc Na (space group Im-3m), orthorhombic S₈ (space group Fddd) and O₂ molecules.", "Magnetism: no moments.", "r²SCAN had relaxed the crystal to 12.97 Å³ per atom.", "Band gap (PBE0): 7.22 eV, indirect, from A to a point near k = (0.33, 0.33, 0.13). The least direct gap is 7.49 eV, at a point near k = (0.29, 0.29, 0.17). On this structure r²SCAN's gap is 5.43 eV, and its least direct gap is 5.69 eV. Here k is in the reciprocal axes of the conventional cell."]}, "run_times": {"this_calculation": ["r²SCAN single point, 4 runs (12 atoms): from 3 s (18 k-points) to 15 s (294 k-points) on 4 vCPUs, summing to 37 s.", "r²SCAN relaxation (12 atoms, 72 k-points, 6 steps): 12 s on 4 vCPUs (Intel Xeon).", "PBE0 relaxation (12 atoms, 18 k-points, 8 steps): 17 s on 16 vCPUs (AMD EPYC).", "r²SCAN single point with band energies, 3 runs (12 atoms, 72 k-points): from 7 s (bands at 15 k-points) to 9 s (bands at 89 k-points) on 4 vCPUs, summing to 24 s.", "PBE0 single point with band energies (12 atoms, 36 k-points, bands at 3 k-points): 12 s on 16 vCPUs (Intel Xeon).", "Together these used 13 vCPU-minutes."]}}